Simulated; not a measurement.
{"formula": "Bi6MgO8(SO4)2", "space_group": "C2", "property": "point defect", "of": {"defect": "Fe on Mg's site"}, "method": {"name": "r²SCAN supercell at one k-point, searched from several starting structures in PBEsol, relaxed in VASP, given its energies by single points in our DFT code, corrected for its size, and set against HSE06's band edges", "program": "VASP 6.6.1 for the supercells' structures, with our DFT code for their energies, our DFT code for the band edges and the permittivity, and pydefect 0.10.1 for the correction", "known_error": "Twenty-nine levels of Ti to Cu, nearly all in tetrahedral semiconductors, were 0.2 eV from measured ones on average, but both in gaps of over 3.5 eV were 0.8 too high; formation energies were 0.5 eV off for Schottky and Frenkel pairs, nearly all in halides, and a like calculation of neutral oxygen vacancies was 0.8 eV off. All those tests but the oxygen vacancies' had VASP's energies for the supercells, and not our DFT code's. The cells weren't relaxed again in our DFT code, which would usually change the energies only slightly. A capture's relaxation and emission peak are more sensitive to that."}, "notes": ["Charges from +2 to −4 were calculated, in a supercell of 75 atoms whose images lie 11.3 Å apart. There, at one mean-value k-point, away from Γ, VASP relaxed 41 defect structures with PBEsol, and then, with r²SCAN, the best at each charge that the defect held. A relaxation stops, often at its first step in the second functional, once it is predicted to gain under 4 meV more in the first or 8 meV in the second, and that gain is counted. One that runs out of steps may have up to 50 meV left. The size correction (after Kumagai and Oba) uses a static permittivity of 13 to 28 by axis.", "The remaining notes are on the crystal's structure and ground state.", "With spin–orbit coupling a gap in r²SCAN is usually too narrow, so it needn't be nearer the real one than the gap without."], "caution": "Some of these results are doubtful; see the notes after them.", "structure": {"cell": {"a": 15.557, "b": 5.543, "c": 11.347, "beta": 131.85}, "sites": [["Bi", "4c", 0.0221, 0, 0.6947], ["Bi", "4c", 0.1535, 0.5054, 0.6457], ["Bi", "4c", 0.1608, 0.5787, 0.9906], ["Mg", "2a", 0, 0.9898, 0], ["S", "4c", 0.142, 0.4674, 0.2733], ["O", "2b", 0, 0.2774, 0.5], ["O", "2b", 0, 0.7558, 0.5], ["O", "4c", 0.0696, 0.4965, 0.3145], ["O", "4c", 0.093, 0.9313, 0.9436], ["O", "4c", 0.1061, 0.2437, 0.1776], ["O", "4c", 0.1192, 0.6775, 0.1723], ["O", "4c", 0.1622, 0.7286, 0.8111], ["O", "4c", 0.1729, 0.2339, 0.8141], ["O", "4c", 0.2348, 0.9551, 0.5871]], "relaxed_in": "r²SCAN", "starting_structure": "a guess, made by putting other elements into another crystal's structure, and relaxing or resizing it with learned potentials"}, "values": {"host_band_gap_eV": 4.3, "stable_charges": [2, 1, 0], "transition_levels": [{"charges": "+2/+1", "above_valence_band_eV": 0.7, "below_conduction_band_eV": 3.6}, {"charges": "+1/0", "above_valence_band_eV": 2.51, "below_conduction_band_eV": 1.79}], "formation_energy_with_fermi_level_at_valence_band_top_eV": {"+2": -3.15, "+1": -2.44, "0": 0.07, "-1": 4.68, "-3": 13.12, "-4": null}, "formation_energy_with_fermi_level_in_mid_gap_eV": -0.29, "growth_for_these_energies": {"favours_the_defect": "most", "chemical_potentials_from_elements_at_0_K_eV": {"Fe": -1.19, "Mg": -4.65}, "in_equilibrium_with": ["solid Bi₁₄O₂₀(SO₄) from the Materials Project", "solid Bi₂O₂(SO₄) from OQMD", "solid Fe₂O₃ from the Materials Project", "solid Bi₂O₂S from the Materials Project"]}, "unpaired_electrons": {"+2": 4, "+1": 5, "0": 4}, "capture_of_a_carrier": {"charge_before": 0, "captures": "hole", "zero_phonon_line_eV": 2.51, "relaxation_energy_eV": 0.97, "mean_phonon_energy_meV": 69, "huang_rhys_factor": 14.2, "classical_barrier_to_nonradiative_capture_eV": 0.61, "emission_peak_if_radiative_eV": 1.54, "emission_width_at_300_K_eV": 0.65}}, "ground_state": {"method": "r²SCAN", "program": "our DFT code", "energy_above_hull_meV_per_atom": 0, "magnetic_order": "none"}, "notes_on_the_results": {"notes": ["Aligned by the mean electrostatic potential, HSE06's valence-band top lies 0.55 eV below r²SCAN's, and its conduction-band bottom 0.23 eV above r²SCAN's, whose gap is 3.52 eV with the supercell's settings. These values leave out spin–orbit coupling, which narrows the ground state's gap by 0.33 eV. Unless it is said below, a deep level stays put while those edges move, so its depth changes by that edge's shift.", "The formation energies and levels are from single points in our DFT code with r²SCAN, at the same k-point, on the structures that VASP relaxed: the perfect cell's and the defect's at charges of +2, +1, 0, −1, −2, −3 and −4. The elements' energies are our DFT code's too, as the chemical potentials are. The structures, the spins, the orbitals that decide which states count and the relaxation that follows a capture are VASP's. So are r²SCAN's own gap and band edges above, and the energy by which the perfect crystal traps a carrier, which therefore compares only roughly with the energies here.", "No negative state was found to be stable in the gap (though the crossing (0/−3) lies only 0.05 eV inside the conduction band).", "At a charge of 0, with four unpaired electrons and 93% of the atoms' spin on one Fe, it has 4 O at 1.92 to 2.16 Å, where Mg had 6 O at 1.96 to 2.33 Å (of which 2 O are now 2.58 Å away). At a charge of +1, with five unpaired electrons and 85% of the atoms' spin on one Fe, it has 4 O at 1.83 to 1.97 Å, where Mg had 6 O at 1.96 to 2.33 Å (of which 2 O are now 2.72 Å away). At a charge of +2, with four unpaired electrons and 85% of the atoms' spin on one Fe, it has 6 O at 1.77 to 2.09 Å, where Mg had 6 O at 1.96 to 2.33 Å.", "At a charge of 0 the defect can capture a hole from the valence-band top, which frees 2.51 eV. The atoms then move, by 3.2 amu^½ Å in mass-weighted distance, and give 0.97 eV to phonons, so the emission peaks at 1.54 eV. Of that relaxation, 0.37 eV is the correction for the cell's size, mostly for the ions' polarisation beyond it. The motion and its forces are only those within the cell. By the forces that set off that motion, the phonons' mean energy is 69 meV, and so the Huang–Rhys factor is 14. That makes the band 0.61 eV wide at half its height in the cold, and 0.65 eV at 300 K. The two states' parabolas cross 0.61 eV up, which is the classical barrier to capture without light. Any error in HSE06's gap passes into these energies. Stiff modes rule the phonons' mean energy, so the Huang–Rhys factor is a lower bound. This isn't the light of a transition within Fe's own d or f shells, which wasn't calculated. The hole is taken from its band's edge, though by this method it first traps itself in this crystal, by 0.67 eV, which would lower the zero-phonon line by as much. In our tests in GaN, this method's emission peaks were 0.15 to 0.9 eV too low.", "At a charge of −3 and −4 at least one starting structure didn't settle, or rearranged the whole cell, and is left out. Where Fe has a partly filled d or f shell, its levels are less sure, since r²SCAN misplaces such a shell.", "With the Fermi level at the valence-band top, the formation energy is 9.74 eV at a charge of −2. By these runs that charge is never stable, and in a larger cell the defect may not keep it.", "O₂ is taken as no richer than at 1000 K and 1 bar, and all else is at 0 K. With the Fermi level less than 2.44 eV above the valence-band top its energy is below zero, so it would form until it had pushed the Fermi level back.", "By this method, the last hole at a charge of +2 is bound hardly more deeply, if at all, than one that traps itself in the perfect crystal, which gains 0.67 eV with its self-interaction avoided. So it may belong or pass to the host, and that charge may not be stable. An electron that might trap itself beside it wasn't sought. Only the nearest neighbours are listed, so longer bonds may be left out. In such a compound of Bi, HSE06's gap may be too wide as well as too narrow, and the levels' depths err with it. The edges' error also passes into the formation energies of charged states, and of those with a shallow or localised carrier.", "At one or more charges, the potentials at the distant atoms, on which the correction for the supercell's size is aligned, disagree among themselves. So that correction is unusually uncertain there, and the values that it's likeliest to spoil aren't given.", "The remaining notes are on the crystal's structure and ground state.", "Without spin–orbit coupling, a wide gap in r²SCAN of an oxide of Bi is typically within about 10% of the measured edge of absorption."]}, "run_times": {"this_property": ["Our DFT code, r²SCAN single point (25 atoms, 24 k-points): 19 s on 4 vCPUs (Intel Xeon).", "Our DFT code, HSE06 single point with band energies (25 atoms, 24 k-points, bands at 1 k-point): 2.5 min on 16 vCPUs (Intel Xeon).", "Our DFT code, r²SCAN single point with band energies (25 atoms, 72 k-points, bands at 4 k-points): 15 s on 16 vCPUs (Intel Xeon).", "Our DFT code, r²SCAN DFPT Γ-point phonons, permittivity and Born charges with their ground state (25 atoms, 24 k-points, further k-points of its own for the field's response): 2.3 min on 16 vCPUs (Intel Xeon).", "pydefect, finite-size charge corrections, 44 runs: 2 to 4 s each on 4 vCPUs, summing to 1.8 min.", "Our DFT code, r²SCAN single point, 8 runs (75 atoms, 1 k-point): from 36 s (charged cell) to 1.8 min (spin-polarised, charged cell) on 4 vCPUs (Intel Xeon), summing to 10 min.", "Its runs, timed or not, include those on the perfect crystal, and any on an element, but not those behind its hull of competing phases."]}}